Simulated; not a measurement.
{"formula": "ZnHfN2", "space_group": "R-3m", "property": "elastic stiffness", "method": {"name": "r²SCAN, from the stresses under strains of about 1% with the atoms relaxed, at 0 K", "program": "dft", "known_error": "In our tests of r²SCAN on semiconductors and insulators without moments, the bulk modulus was typically 6% from the measured one (167 crystals), and the shear modulus 4%, mostly too high (57)."}, "notes": ["The constants are the independent ones, in Voigt's notation, with x along a and y in the plane of a and b.", "The values leave out spin–orbit coupling.", "The remaining notes are on the crystal's structure and ground state.", "The gap in r²SCAN is typically 20 to 30% too narrow, by our tests."], "caution": "Some of these results are doubtful; see the notes after them.", "structure": {"cell": {"a": 3.326, "c": 17.271}, "sites": [["Zn", "3a", 0, 0, 0], ["Hf", "3b", 0, 0, 0.5], ["N", "6c", 0, 0, 0.1044]], "relaxed_in": "r²SCAN", "starting_structure": "a calculated one from the Alexandria database"}, "values": {"bulk_modulus_GPa": null, "shear_modulus_GPa": null, "young_modulus_GPa": null, "poisson_ratio": null, "elastically_stable": false, "elastic_constants_GPa": {"C11": 297, "C12": 77.9, "C13": 93.3, "C33": 503, "C44": -1.7, "C14": -2.3}, "density_g_per_cm3": 8.19}, "ground_state": {"method": "r²SCAN", "program": "dft", "energy_above_hull_meV_per_atom": 99, "magnetic_order": "none"}, "notes_on_the_results": {"notes": ["The crystal is mechanically unstable, and has no moduli: the strain ε₄ lowers its energy. That strain's stiffness is so near zero that a small error could reverse this.", "The remaining notes are on the crystal's structure and ground state.", "The crystal lies 99 meV per atom above another structure of this formula, one from the Materials Project in space group P3m1."]}, "run_times": {"this_property": ["r²SCAN relaxation in a fixed cell for the elastic constants, 5 runs (4 atoms, 432 k-points): from 10 s (1 step) to 28 s (4 steps) on 4 vCPUs (Intel Xeon), summing to 96 s."]}}